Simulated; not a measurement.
{"formula": "C10H12Br10S8", "space_group": "P-1", "property": "refractive index and optical absorption", "method": {"name": "r²SCAN+rVV10 by independent particles, moved to HSE06's gap, without excitons, local fields, phonons or spin–orbit coupling", "program": "dft", "known_error": "In our tests on three crystals of molecules or rare-gas atoms the refractive index was 6 to 9% too high, partly because their relaxed cells are denser than the measured ones."}, "notes": ["Local fields, which are strong in a molecule or a molecular ion, would lower the index most along its bonds, and can halve the birefringence.", "The onsets rest on HSE06's gap, which is too narrow in such crystals, and leave out excitons, which lower a real edge and so take back much of that error, or reverse it. In our two tests, that gap lay 0.3 and 0.4 eV above the measured edge of absorption.", "Coordinates of k are in the reciprocal axes of the conventional cell."], "caution": "The crystal's structure or ground state is in some doubt; see the notes after the results.", "values": {"refractive_index_at_long_wavelengths": 2.19, "electronic_permittivity": 4.8, "refractive_index_at_589_nm": 2.48, "refractive_index_at_589_nm_by_polarisation": {"at 12° from b": 1.76, "at 42° from a": 2.54, "at 27° from c": 3.0}, "birefringence_at_long_wavelengths": 0.863, "birefringence_at_589_nm": 1.233, "abbe_number": null, "onset_of_direct_absorption_at_1_per_μm_eV": 2.32, "onset_above_band_gap_eV": 0.28, "onset_of_direct_absorption_at_10_per_μm_eV": 2.74, "direct_absorption_at_589_nm_per_μm": 0, "efficiency_of_an_ideal_solar_cell_0.5_μm_thick_by_direct_absorption_percent": 15.2}, "structure": {"cell": {"a": 6.44, "b": 7.022, "c": 17.206, "alpha": 82.95, "beta": 80.71, "gamma": 69.42}, "sites": [["C", "2i", 0.0996, 0.2459, 0.4609], ["C", "2i", 0.262, 0.9015, 0.7267], ["C", "2i", 0.2744, 0.3725, 0.0782], ["C", "2i", 0.3237, 0.2768, 0.3132], ["C", "2i", 0.356, 0.2951, 0.2314], ["H", "2i", 0.065, 0.704, 0.5043], ["H", "2i", 0.1533, 0.0825, 0.4539], ["H", "2i", 0.1427, 0.4416, 0.0406], ["H", "2i", 0.2178, 0.2823, 0.4902], ["H", "2i", 0.4014, 0.445, 0.0625], ["H", "2i", 0.3437, 0.2087, 0.0719], ["S", "2i", 0.0638, 0.3871, 0.3661], ["S", "2i", 0.1385, 0.4252, 0.1771], ["S", "2i", 0.372, 0.8117, 0.8115], ["S", "2i", 0.4384, 0.8486, 0.643], ["Br", "2i", 0.0347, 0.9368, 0.2746], ["Br", "2i", 0.152, 0.9202, 0.0379], ["Br", "2i", 0.4166, 0.2697, 0.8833], ["Br", "2i", 0.4531, 0.3129, 0.731], ["Br", "2i", 0.4952, 0.6459, 0.4186]], "relaxed_in": "r²SCAN+rVV10", "starting_structure": "a measured one from the Crystallography Open Database"}, "ground_state": {"method": "r²SCAN+rVV10", "program": "dft", "energy_above_hull_meV_per_atom": 146, "magnetic_order": "none"}, "notes_on_the_results": {"notes": ["Every transition is moved up by 0.71 eV, which makes the least direct gap 2.11 eV, as in HSE06. The band gap in HSE06 is 2.04 eV, and without phonons nothing is absorbed between the two.", "The transition across r²SCAN+rVV10's least direct gap, at the zone-boundary point k = (0, 0.5, 0), is forbidden or nearly so: its Kane energy 2|p|²/m is under 0.01 eV. The first transition at that point whose mean Kane energy is 1 eV or more lies 0.32 eV higher.", "Some polarisation reaches 1 per μm at 2.24 eV, and at 2.87 eV all of them do, a spread of 0.63 eV.", "Up to 9 eV, the mean ε₂, smoothed, has peaks of 5.7 at 3.1 eV, 5.3 at 3.6 eV, 2.3 at 5.2 eV and 2.4 at 7.0 eV.", "The mean index rises by 0.3544 from 656 to 486 nm, for an Abbe number of 4.2, which doesn't count, since the crystal absorbs at or near those wavelengths.", "Sunlight (AM1.5G) offers 13.7 mA/cm² above the band gap of 2.04 eV, of which a film 500 nm thick on a mirror, with no reflection at its front, absorbs 9.5. With only the radiative loss of a perfect absorber with that gap, a film's efficiency would be 15.2%.", "The remaining notes are on the crystal's structure and ground state.", "In our tests on crystals of molecules, so narrow a gap in r²SCAN+rVV10 was typically 25 to 40% narrower than HSE06's, which may itself be too narrow."]}, "run_times": {"this_property": ["HSE06 single point with band energies (40 atoms, 12 k-points, bands at 6 k-points): 4.7 min on 32 vCPUs (AMD EPYC).", "r²SCAN+rVV10 single point with independent-particle optics, 2 runs (40 atoms, 30 k-points): 28 s (1 k-point for the optics, 54 empty bands) and 5.7 min (142 empty bands) on 16 vCPUs (AMD EPYC).", "Together these used 4.1 vCPU-hours."]}}